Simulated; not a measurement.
{"formula": "Rb3PrPm2Te6", "space_group": "C2/m", "property": "relaxed structure and formation energy", "method": {"name": "r²SCAN+rVV10", "program": "our DFT code"}, "notes": ["A learned potential took the relaxation's first steps, and DFT finished it. No distortion of lower symmetry was looked for, except any that an order of spins or orbitals brings, so the crystal may be unstable against one.", "The values with spin–orbit coupling rest on a further run, with no atom moved. All the others leave it out. In our tests on six compounds, our DFT code and VASP differed by 0.01 eV per atom on average in the coupling's effect on the formation energy.", "The hull is built from a list of measured and predicted phases of these elements, in the same method. Most of those were relaxed by a learned potential and then loosely by DFT, which in a few left the potential's cell as it was.", "The density takes Pm's mass number as 145.", "A label such as Rb1 counts that element's sites, in the structure's order.", "The formation energy is relative to bcc Rb, double hcp Pr, double hcp Pm and trigonal Te.", "Our list of phases has no other structure of this formula, so none was compared.", "Pr and Pm are calculated as trivalent, with their 4f electrons held in the core, so those moments and levels are left out. Their PAW files are pslibrary's, regenerated with an added f projector that was set by agreement with VASP.", "Holding 4f in the core leaves false steps in formation energy from one lanthanide to the next. The energy above the hull mostly cancels these steps. A frozen 4f shell overstates the lanthanides' contraction. In our r²SCAN tests against measured cells, insulators' volumes were typically 2% too large with Pr or Nd and 1 to 2% too small with Dy to Tm, against 0.5% too large with Y, La or Lu.", "Promethium has no stable isotope, so this crystal is radioactive.", "The gap in r²SCAN+rVV10 is typically 20 to 30% too narrow, by our tests.", "With spin–orbit coupling a gap in r²SCAN+rVV10 is usually too narrow, so it needn't be nearer the real one than the gap without.", "Its values with spin–orbit coupling are our DFT code's without it, plus the changes that VASP finds in r²SCAN, since our DFT code can't add it with our PAW files that hold 4f electrons in the core."], "values": {"formation_energy_eV_per_atom": -1.671, "energy_above_hull_meV_per_atom": 0, "band_gap_eV": 1.54, "gap_is_direct": false, "least_direct_gap_eV": 2.06, "density_g_per_cm3": 5.19, "volume_Å3_per_atom": 38.72, "magnetic_order_without_4f_moments": "none", "formation_energy_with_spin_orbit_eV_per_atom": -1.658, "band_gap_with_spin_orbit_eV": 1.25, "least_direct_gap_with_spin_orbit_eV": 1.94, "dimensions_of_bonding": 3, "is_polar": false, "nearest_neighbours_Å": {"Pm–Te": 3.17, "Pr–Te": 3.21, "Rb–Te": 3.61}, "neighbours": {"Rb1": "6 Te (2 at 3.61 and 4 at 3.64 Å) [RbTe₆ octahedron, angles 78 to 102°]", "Rb2": "6 Te (2 at 3.62, 2 at 3.63 and 2 at 3.64 Å) [RbTe₆ octahedron, angles 78 to 102°]", "Pr": "6 Te at 3.21 Å [PrTe₆ octahedron]", "Pm": "6 Te at 3.17 Å [PmTe₆ octahedron]", "Te1": "2 Pm at 3.17 Å, 1 Pr at 3.21 Å and 3 Rb (1 at 3.61 and 2 at 3.63 Å)", "Te2": "2 Pm at 3.17 Å, 1 Pr at 3.21 Å and 3 Rb (1 at 3.62 and 2 at 3.64 Å)"}, "lowest_mixture_of_other_formulas": [{"formula": "RbPmTe2", "space_group": "R-3m", "share_of_atoms": 0.667, "formation_energy_eV_per_atom": -1.67, "structure_is_by_analogy": true}, {"formula": "RbPrTe2", "space_group": "R-3m", "share_of_atoms": 0.333, "formation_energy_eV_per_atom": -1.672, "structure_is_by_analogy": true}], "energy_above_that_mixture_meV_per_atom": 0}, "structure": {"cell": {"a": 7.968, "b": 13.801, "c": 8.857, "beta": 107.45}, "sites": [["Rb", "2a", 0, 0, 0], ["Rb", "4g", 0, 0.3344, 0], ["Pr", "2d", 0, 0.5, 0.5], ["Pm", "4h", 0, 0.1668, 0.5], ["Te", "4i", 0.2324, 0, 0.7075], ["Te", "8j", 0.2377, 0.3317, 0.708]], "relaxed_in": "r²SCAN+rVV10", "before_relaxation": {"source": "a calculated one from the Alexandria database", "space_group": "C2/m", "cell": {"a": 8.04, "b": 13.926, "c": 8.982, "beta": 107.36}, "sites": [["Rb", "2a", 0, 0, 0], ["Rb", "4g", 0, 0.334, 0], ["Pr", "2d", 0, 0.5, 0.5], ["Pm", "4h", 0, 0.1667, 0.5], ["Te", "4i", 0.2317, 0, 0.7047], ["Te", "8j", 0.2365, 0.3317, 0.7048]]}}, "notes_on_the_results": {"notes": ["Through its 6 Te, Pr shares edges with 6 Pm. Through its 6 Te, Pm shares edges with 3 Pr and 3 Pm. That count leaves out Rb.", "No moments survive from a start with parallel spins.", "The band gap is indirect, from Γ to the zone-boundary point k = (0, 1, 0). The least direct gap lies at a point near k = (0, 0.85, 0). Here k is in the reciprocal axes of the conventional cell.", "In VASP's r²SCAN, the gap with spin–orbit coupling is 1.29 eV, against 1.58 eV without it. Its band edges weren't searched for again with spin–orbit coupling, so its gap with that may be too wide."], "on_the_method": {"known_error": "On compounds with a large volume per atom in our tests, it missed measured formation enthalpies by 0.06 eV per atom and volumes by 1.7% on average. Its competing phases and elements may have used any of our builds. Put on one zero, their energies agreed within 0.13 meV per atom in nine of ten, but about one magnetic run in fifty ended in another state."}}, "run_times": {"relaxation_and_ground_state": ["The learned potential PET-OMat, first guess at the structure, which DFT may not use (12 atoms): 7 s on 4 vCPUs (AMD EPYC).", "Our DFT code, r²SCAN+rVV10 single point (12 atoms, 3×3×3 k-mesh, spin-polarised): 23 s on 4 vCPUs (Intel Xeon).", "Our DFT code, r²SCAN+rVV10 relaxation, 2 runs (12 atoms): 11 s (100 k-points, 2 steps) and 16 s (3×3×3 k-mesh, 6 steps) on 16 vCPUs (Intel Xeon).", "Our DFT code, r²SCAN+rVV10 single point with band energies, 3 runs (12 atoms, 3×3×3 k-mesh): from 10 s (bands at 42 k-points) to 21 s (bands at 52 k-points) on 16 vCPUs (Intel Xeon), summing to 45 s.", "Our DFT code, r²SCAN+rVV10 single point with band energies (12 atoms, 3×3×3 k-mesh, bands at 8 k-points): 21 s on 4 vCPUs (Intel Xeon)."]}}